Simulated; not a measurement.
{"formula": "Ca3LaAs3", "space_group": "P2_13", "property": "piezoelectric response", "method": {"name": "r²SCAN+rVV10, from the Berry phases and stresses of strained cells, the Born charges and the vibrations at Γ, at 0 K, with the response to a field in r²SCAN", "program": "dft", "known_error": "In our tests of r²SCAN on three crystals like wurtzite, d₃₃ was 2 to 20% from the measured one, and a soft crystal's coefficients, or those whose electrons' and atoms' parts largely cancel, can be much further off."}, "notes": ["The coefficients are the independent ones of one domain, in Voigt's notation, with x along a and y in the plane of a and b. e is for a held strain, and d for a free crystal. Both change sign in the inverted crystal.", "The remaining notes are on the crystal's structure and ground state.", "The gap in r²SCAN+rVV10 is typically 20 to 30% too narrow, by our tests."], "values": {"largest_longitudinal_e_C_per_m2": 0.29, "largest_longitudinal_d_pC_per_N": 5.3, "largest_shear_d_pC_per_N": 9.2, "size_of_hydrostatic_d_pC_per_N": 0.0, "largest_longitudinal_g_mV_m_per_N": 25.9, "largest_thickness_coupling_k2_percent": 0.5, "largest_shear_thickness_coupling_k2_percent": 1.1, "largest_clamped_film_e31f_C_per_m2": 0.31, "largest_harvesting_figure_GPa": 0.47, "e_C_per_m2": {"e14": 0.25}, "d_pC_per_N": {"d14": 9.2}, "elastic_constants_GPa": {"C11": 111, "C12": 24.1, "C44": 27.0}}, "structure": {"cell": {"a": 9.005}, "sites": [["Ca", "4a", 0.0665, 0.0665, 0.0665], ["Ca", "4a", 0.5704, 0.5704, 0.5704], ["Ca", "4a", 0.8146, 0.8146, 0.8146], ["La", "4a", 0.3165, 0.3165, 0.3165], ["As", "12b", 0.0006, 0.7499, 0.1237]], "relaxed_in": "r²SCAN+rVV10", "starting_structure": "a calculated one from the Alexandria database"}, "ground_state": {"method": "r²SCAN+rVV10", "program": "dft", "energy_above_hull_meV_per_atom": 0, "magnetic_order": "none"}, "notes_on_the_results": {"notes": ["The longitudinal e is largest in size along [111], at +0.29 C/m². Of that, +0.10 comes from the electrons with the atoms held, and +0.19 from the atoms' shifts, to which the vibration at 151 cm⁻¹ (47% Ca, 36% As and 16% La, by kinetic energy) gives +0.10.", "A plate's most nearly longitudinal thickness vibration has a coupling k² of up to 0.5%, with the plate's normal along [111]. Along it, the static permittivity with the cell held is 22.9, and the stiffness against stretching is 89 GPa. A shear thickness vibration's k² is up to 1.1%, with the normal along (x, y, z) = (0.71, 0.00, 0.71). Its motion is along (x, y, z) = (0.00, 1.00, 0.00), with an e of 0.25 C/m² in size and a stiffness at zero field of 27.0 GPa. The static permittivity along that normal is 22.9.", "In a film that its substrate holds in the plane, the transverse coefficient e₃₁,f, which is the charge on its faces for a stretch in the plane, is up to 0.31 C/m² in size, with the film's normal along (x, y, z) = (0.40, 0.40, 0.83). With that normal, e₃₁,f is −0.31 C/m² for a stretch along (x, y, z) = (0.71, −0.71, 0.00), against −0.07 for one across that. Of the −0.31, −0.11 comes from the electrons with the atoms held, and −0.20 from the atoms' shifts, to which the vibration at 151 cm⁻¹ (47% Ca, 36% As and 16% La, by kinetic energy) gives −0.11. The harvesting figure e₃₁,f²/ε is up to 0.47 GPa, with the normal along (x, y, z) = (0.40, 0.40, 0.83), where the film's relative permittivity is 23.1.", "In size, the largest longitudinal d is 5.3 pC/N, along [111]. The largest voltage coefficient g of a plate with electrodes on its faces, which is d over the free crystal's permittivity, both along its normal, is 25.9 mV m/N, along [111]. The largest shear coefficient of any cut is 9.2 pC/N in size, with the field along [001], and the shear in the plane normal to the field. The crystal isn't polar, so an equal pressure on all sides gives no polarisation."]}, "run_times": {"this_property": ["r²SCAN+rVV10 finite-difference Γ-point phonons with their ground state (28 atoms, 32 k-points): 5.3 min on 16 vCPUs (Intel Xeon).", "r²SCAN DFPT permittivity and Born charges with their ground state (28 atoms, 32 k-points, further k-points of its own for the field's response): 50 s on 16 vCPUs (Intel Xeon).", "r²SCAN+rVV10 single point with Berry-phase polarisation, 3 runs (28 atoms, 4×4×4 k-mesh): 25 to 62 s each on 16 vCPUs (Intel Xeon), summing to 2.3 min.", "Together these used 2.2 vCPU-hours."]}}